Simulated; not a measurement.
{"film": "amorphous In–Ga–Zn oxide (In:Ga:Zn = 1:2:1)", "defect": "an oxygen vacancy", "method": "Plane-wave PAW DFT in VASP 6.6.1, with the potentials In_d, Ga_d_GW, Zn, O and H, at 450 eV, in a periodic amorphous cell of about 72 metal atoms, made self-consistent at the one k-point (¼, ¼, ¼). Each run begins with a rough one in PBEsol, which in a charged cell gives a BRMIX warning, as it starts from neutral atoms. Every run is a single point at a structure that r²SCAN relaxed in our DFT code, in a cell that a learned potential had quenched. A defect's structure is a minimum from a search about one site. It needn't be the lowest there, nor its charge the stable one. The cell has one defect for about 100 O, and a uniform background cancels any charge. Its O are matched to the perfect film's by the least movement, which also names any vacant site, and a distance from the defect is from the nearest of that site and its H. r²SCAN and LAK are meta-GGAs, and HSE06 is a screened hybrid. A shift is a core electron's binding energy, as XPS sees it, less its element's mean in the perfect cell. An initial-state shift has no hole, and is that of the depth of r²SCAN's 1s level, for the metals too. A shift with the hole comes from the cost in total energy of taking an electron from one atom's O 1s, In 3d, Ga 2p or Zn 2p shell and out of the cell, while the valence electrons relax, without spin, and the atoms and the other core electrons are held. That cost less the 1s level's depth is set against its mean over eight O, or two atoms of that metal, drawn at random from the perfect cell, and the difference is added to the initial-state shift. A defect's cell is aligned with the perfect one on the levels of the half of the atoms that lie furthest from the defect. The atoms described are any hydroxyl's O, the nearest metal to any H on metal and, where electrons are trapped, the nearby metal or pair of metals whose spheres gain most s electrons in r²SCAN. Beside an H, those must also match the metals that hold the electrons in our DFT code. If that leaves no O or no metal, the most changed one is added, which is that within 4 Å whose 1s level the defect moves most, up or down. In, Ga and Zn count as bonded to O within 2.65, 2.35 and 2.5 Å, and to H within 2.45, 2.2 and 2.25, and H to O within 1.3.", "film's_making": "The film is modelled by 8 cubic, periodic and stoichiometric cells of 171 atoms, with no surface and no hydrogen of their own. A learned potential cooled each from a melt, at 10 K/ps from 1,900 to 700 K, at no pressure. r²SCAN relaxed the cells to zero pressure, though a cube keeps a shear stress of about 1 GPa, and aged them: it put a vacancy (neutral, and +2) or a proton at each O, or a hydride beside each metal atom, relaxed, undid that and relaxed again, and kept any form that was over 0.04 eV lower with no O–O or metal–metal bond. A wider search can still find lower ones. A sputtered or ALD film isn't made so, and its structure may differ.", "known_errors": "An initial-state shift can have the wrong sign beside a defect: in our first 450 or so defects, r²SCAN's hole added 0.4 to 1.0 eV at a hydroxyl, and took 0.3 to 1.0 eV from a metal with trapped electrons, 0.2 ± 0.1 from a hydride's metal and 0.1 ± 0.2 from an O beside a vacancy. Beside a charged defect that was alone, with no free carriers, the shifts would be roughly 0.2 eV higher for each positive charge and lower for each negative one, which can be 100% of them, and that isn't added. The few drawn atoms leave the zero of the shifts with a hole unsure by about 0.04 eV, or 8% of a shift of 0.5 eV. In five defects' cells, a cutoff of 600 eV or four k-points moved r²SCAN's shifts by at most 0.01 eV, or 2% of their mean size. Between gases, such shifts were within about 5% of those of PySCF with all electrons, though each metal had only two or three gases. No larger cell was tried, and no second code has repeated a film.", "lab_check": "Against hydroxyls' measured O 1s shifts in eight crystalline hydroxides and oxyhydroxides, r²SCAN's were 14% (0.16 eV) off on average, mostly too small, which passes our bar of 25%. LAK's and HSE06's were 12% off. In amorphous InGaZnO₄, ZnGa₂O₄ and ZnAl₂O₄, seven separations of O 1s from a metal's line, less the same in that metal's own oxide, were 92% (0.23 eV) off in r²SCAN, which misses that bar, though the sources themselves scatter by 0.1 to 0.3 eV. The shifts of metal–metal bonds in GaSe and InSe had the right sign and were 33% too small, but are too few for a test. No shift at a vacancy or a hydride was checked.", "series": "XPS shifts: oxygen vacancies in amorphous In–Ga–Zn oxide (In:Ga:Zn = 1:2:1)", "cell": {"name": "cell 4, site 84", "atoms_with_no_defect": "In18 Ga36 Zn18 O99", "side_Å": 12.97, "film's_density_g/cm³": 5.66}, "charge": "+2", "metals_about_the_vacant_site_in_the_perfect_film": "Ga3", "atoms_within_4_Å_of_the_defect_or_described_below,_by_their_numbers_in_this_cell,_xyz_in_Å": "the vacant site: 0.00 0.00 0.00; Ga 34: -1.40 2.02 0.03; O 100: -0.25 2.11 1.43; Ga 35: -0.82 -2.47 0.45; O 98: 0.49 -2.19 1.58; Ga 53: 2.61 0.44 -1.02; O 123: 1.69 -0.52 -2.23; O 86: 2.01 2.06 -0.36; O 136: -2.49 -1.75 0.64; O 147: -0.46 -2.78 -1.32; O 151: -1.19 0.20 -2.91; O 110: -0.62 2.67 -1.57; O 167: -3.02 1.11 -0.06; O 159: 3.43 -0.56 0.24; Zn 63: -1.48 -1.68 -2.69; Zn 64: -3.31 -0.14 1.47; Ga 43: 1.51 2.85 1.65; O 168: 2.65 1.46 2.32; Ga 49: 1.46 3.11 -1.80; In 12: 0.60 0.36 -3.89; Zn 65: 1.41 -3.46 -1.37; O 102: -2.46 0.51 3.09", "about_this_form": ["The film doesn't go back once this defect is undone, so its changes include a lasting rearrangement."], "atoms": [{"line": "O 1s of atom 136", "is": "the most changed O within 4 Å", "neighbours_(and_how_many_O_each_metal_has)": "Ga at 1.83 Å (4 O), Ga at 1.85 Å (4 O), Zn at 1.99 Å (4 O)", "from_the_defect_Å": 3.11, "in_the_perfect_film": "Ga at 1.81 Å (4 O), Ga at 1.82 Å (4 O), Zn at 1.98 Å (4 O)", "moved_from_there_Å": 0.49, "initial-state_shift_in_r²SCAN_eV": 0.19, "of_which_the_change_from_the_perfect_film_eV": 0.33, "shift_with_the_hole_eV": {"r²SCAN": 0.42, "LAK": 0.42, "HSE06": 0.44}}, {"line": "Ga 2p of atom 35", "is": "the most changed metal within 4 Å", "neighbours": "O at 1.75, 1.83, 1.84 and 2.17 Å; nearest metal Ga at 2.77 Å", "from_the_defect_Å": 2.64, "in_the_perfect_film": "O at 1.81, 1.81, 1.87 and 1.89 Å; nearest metal Zn at 3.05 Å", "moved_from_there_Å": 0.8, "initial-state_shift_in_r²SCAN_eV": 0.39, "of_which_the_change_from_the_perfect_film_eV": 0.68, "shift_with_the_hole_eV": {"r²SCAN": 0.44, "LAK": 0.42, "HSE06": 0.47}}], "other_atoms_within_4_Å": {"columns": "the atom (and its neighbours), its distance from the defect in Å, its initial-state shift in r²SCAN, and the change in that from the perfect film, in eV", "rows": ["Ga 34 (4 O) 2.46 0.44 0.07", "O 100 (InGa2) 2.56 0.16 -0.07", "O 98 (Ga2) 2.74 -0.27 0.28", "Ga 53 (4 O) 2.83 0.48 0.22", "O 123 (InGaZn) 2.84 0.04 0.20", "O 86 (Ga3) 2.90 0.40 -0.23", "O 147 (Ga2Zn2) 3.11 0.43 0.18", "O 151 (In2Zn) 3.15 -0.70 -0.01", "O 110 (In2Ga2) 3.16 0.38 0.10", "O 167 (Ga2Zn) 3.22 0.45 0.30", "O 159 (Ga3) 3.49 0.39 -0.01", "Zn 63 (4 O) 3.50 -0.14 -0.13", "Zn 64 (4 O) 3.62 -0.24 0.07", "Ga 43 (5 O, was 4 O) 3.62 0.03 -0.13", "O 168 (Ga3) 3.82 0.17 -0.30", "Ga 49 (5 O) 3.88 0.28 0.05", "In 12 (6 O) 3.95 0.04 -0.07", "Zn 65 (4 O) 3.98 0.06 0.01", "O 102 (InGaZn) 3.98 -0.31 -0.20"]}, "initial-state_shifts_in_r²SCAN_of_the_cell's_98_O": {"mean_change_from_the_perfect_film_of_the_12_within_4_Å_eV": 0.05, "greatest_eV": {"here": 1.17, "at_the_same_sites_in_the_perfect_film": 0.71}, "number_over_+0.8_eV": {"here": 4, "at_the_same_sites_in_the_perfect_film": 0}}, "rough_addition_to_the_shifts_beside_the_defect_if_it_were_alone,_with_no_background_or_free_carriers,_as_a_point_charge_in_the_film's_calculated_static_permittivity_eV": 0.42, "mean_seconds_for_one_hole_on_16_vCPUs,_with_the_last_two_starting_from_r²SCAN's_orbitals": {"the start in PBEsol": 262, "r²SCAN": 463, "LAK": 490, "HSE06": 2574}, "run_times": ["r²SCAN ground state, with core levels and field gradients, in VASP, 2 runs (170 to 171 atoms): 1,063 to 1,137 s each on 16 vCPUs (AMD EPYC, Intel Xeon).", "single points with a core hole in r²SCAN, then LAK, then HSE06, in VASP, 2 runs (170 atoms): 2,596 to 4,987 s each on 16 vCPUs (AMD EPYC, Intel Xeon).", "LAK ground state, with core levels and field gradients, in VASP (170 atoms): 698 s on 16 vCPUs (Intel Xeon).", "HSE06 ground state, with core levels and field gradients, in VASP (170 atoms): 1,775 s on 16 vCPUs (Intel Xeon)."]}